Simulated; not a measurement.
{"formula": "Mg3TeO6", "space_group": "R3", "property": "band gap under pressure", "method": {"name": "r²SCAN, from cells of slightly less and more volume with the shape and atoms relaxed, at 0 K", "program": "dft", "known_error": "In our tests of r²SCAN on nine mostly stiff crystals without moments, the gap's dE/d ln V was on average 1.0 eV from the measured one and its dE/dP 7 meV per GPa, though a soft crystal's error per GPa can be many times that."}, "notes": ["The slopes leave out spin–orbit coupling, which can change them.", "The remaining notes are on the crystal's structure and ground state.", "The gap in r²SCAN is typically 20 to 30% too narrow, by our tests."], "caution": "The crystal's structure or ground state is in some doubt; see the notes after the results.", "structure": {"cell": {"a": 5.146, "c": 13.839}, "sites": [["Mg", "3a", 0, 0, 0], ["Mg", "3a", 0, 0, 0.2104], ["Mg", "3a", 0, 0, 0.4938], ["Te", "3a", 0, 0, 0.6991], ["O", "9b", 0.0352, 0.6983, 0.7698], ["O", "9b", 0.0451, 0.372, 0.2761]], "relaxed_in": "r²SCAN", "starting_structure": "a calculated one from the Open Quantum Materials Database"}, "values": {"gap_slope_with_pressure_meV_per_GPa": 48.0, "gap_slope_with_log_volume_eV": -7.24, "least_direct_gap_slope_with_log_volume_eV": -7.2, "hydrostatic_bulk_modulus_GPa": 151}, "ground_state": {"method": "r²SCAN", "program": "dft", "energy_above_hull_meV_per_atom": 10, "band_gap_eV": 3.94, "band_gap_with_spin_orbit_eV": 3.94, "magnetic_order": "none"}, "notes_on_the_results": {"notes": ["With 2% less and more volume (steps of 0.02 in ln V), and the shape and atoms relaxed, the pressure changes by +3.16 and −2.88 GPa, which is a bulk modulus of 151 GPa. Each 1% of volume changes a by 0.31% and c by 0.39%.", "The r²SCAN gap changes by +147 meV when squeezed and by −143 meV when stretched, so dE/d ln V is −7.24 eV and dE/dP is 48.0 meV per GPa.", "The least direct gap changes by +146 meV when squeezed and by −142 meV when stretched, so its dE/d ln V is −7.20 eV and its dE/dP is 47.7 meV per GPa.", "The remaining notes are on the crystal's structure and ground state.", "The crystal lies 10 meV per atom above another structure of this formula, one from the Materials Project in space group R-3."]}, "run_times": {"this_property": ["r²SCAN relaxation in a fixed cell, 5 runs (10 atoms, 7×7×7 k-mesh): from 7 s (1 step) to 12 s (5 steps) on 16 vCPUs (AMD EPYC), summing to 48 s.", "r²SCAN single point with band energies, 3 runs (10 atoms, 98 k-points, bands at 42 k-points): 11 s each on 4 vCPUs (AMD EPYC), summing to 33 s.", "Together these used 15 vCPU-minutes."]}}